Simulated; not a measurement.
{"formula": "MnNi15Ge4", "space_group": "P4/mmm", "property": "magnetic ground state among collinear orders", "method": {"name": "r²SCAN", "program": "dft", "known_error": "On metals of V to Ni other than oxides and halides in our tests, it told rightly whether a magnet has a net moment or is an antiferromagnet in 82 of 96, made strong magnets' net moments 14% too large on average, and gave moments to 13 of 22 that have no magnetic order. Its competing phases and elements may have used any of our builds. Put on one zero, their energies agreed within 0.13 meV per atom in nine of ten, but about one magnetic run in fifty ended in another state."}, "notes": ["The moments are spins alone, and a site's is that within a sphere whose radius is about 0.4 of its atom's shortest bond.", "A label such as Ni1 counts that element's sites, in the structure's order.", "Moments that are too large can reverse the polarisation's sign, as they do in iron.", "In our tests r²SCAN made most magnetic metals' net moments too large, a few by over half. A weak moment can be several times too large, and even a large one may not be real."], "caution": "Some of these results are doubtful; see the notes after them.", "structure": {"cell": {"a": 3.54, "c": 17.682}, "sites": [["Mn", "1a", 0, 0, 0], ["Ni", "1c", 0.5, 0.5, 0], ["Ni", "2e", 0, 0.5, 0.5], ["Ni", "2h", 0.5, 0.5, 0.2017], ["Ni", "2h", 0.5, 0.5, 0.4004], ["Ni", "4i", 0, 0.5, 0.1008], ["Ni", "4i", 0, 0.5, 0.3003], ["Ge", "2g", 0, 0, 0.1994], ["Ge", "2g", 0, 0, 0.4003]], "relaxed_in": "r²SCAN", "starting_structure": "a calculated one from the Alexandria database"}, "values": {"magnetic_order": "ferromagnetic", "kind_of_order_is_decided_in_this_method": false, "net_moment_μB_per_formula_unit": 7.32, "magnetisation_T": 0.39, "site_moments_μB": {"Mn": 3.6, "Ni1": 0.71, "Ni3": 0.3, "Ni4": 0.09, "Ni5": 0.52, "Ni6": 0.17}, "spin_polarisation_at_fermi_level_percent": -53, "list_of_orders": [{"order": "parallel spins", "energy_meV_per_magnetic_atom": 0}, {"order": "spins opposed in none of the Mn–Mn pairs at 3.54 Å, none at 5.01 Å and all at 17.68 Å", "energy_meV_per_magnetic_atom": 0.9}, {"order": "spins opposed in 1/4 of the Mn–Mn pairs at 3.54 Å, half at 5.01 Å and none at 17.68 Å", "energy_meV_per_magnetic_atom": 40}, {"order": "spins opposed in half of the Mn–Mn pairs at 3.54 Å, half at 5.01 Å and all at 17.68 Å", "energy_meV_per_magnetic_atom": 55}, {"order": "spins opposed in all of the Mn–Mn pairs at 3.54 Å, none at 5.01 Å and none at 17.68 Å", "energy_meV_per_magnetic_atom": 57}]}, "ground_state": {"method": "r²SCAN", "program": "dft", "energy_above_hull_meV_per_atom": 9}, "notes_on_the_results": {"notes": ["By their coarse meshes of k-points, the list's energies can be several meV off.", "The polarisation is averaged over about 0.1 eV, and is negative since it favours the minority spin.", "The magnetic order is undecided, since the lowest states are too close to rank with confidence. One of them has opposed spins and no net moment, and the values are for another.", "This is the lowest state found from nine collinear starts. The list's distances and energies, per magnetic atom, are from rougher runs with fewer k-points, on the structure relaxed from parallel spins. With the full k-points, and relaxed only where that promised a gain, the best other state lies 0.9 meV per magnetic atom higher. The list leaves out further states, from +57 up. The atoms that count as magnetic here are all of the Mn and 1/3 of the Ni."]}}